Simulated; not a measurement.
{"step": "Si–H → H in one of that atom's back bonds, in a cell of charge +1", "site": "a dangling bond on Si, backed by two Ge and one Si", "place": "0.6 Å into the Si₀.₇₅Ge₀.₂₅ from interface 4, the lower (001) face of Si₀.₇₅Ge₀.₂₅ under SiO₂", "stack": "HfO₂/SiO₂ on Si₀.₇₅Ge₀.₂₅(001)", "series": ["H that leaves one passivated site, to end in a back bond (at H116, a dangling bond on Si, backed by two Ge and one Si) in a stack of HfO₂/SiO₂ on Si₀.₇₅Ge₀.₂₅(001), by the charge", "the step X–H → H in one of that atom's back bonds, in a cell of charge +1 (X is the site's own atom), at the dangling bonds in a stack of HfO₂/SiO₂ on Si₀.₇₅Ge₀.₂₅(001)"], "model": "The clean cell has 289 atoms and is 10.9 × 10.9 Å in the plane. It repeats 16 Å of Si₀.₇₅Ge₀.₂₅, 6 Å of amorphous SiO₂, 10 Å of amorphous HfO₂ and 6 Å of amorphous SiO₂, with no vacuum. The cell is a periodic stack of 16 Å of Si₀.₇₅Ge₀.₂₅(001), at Si's r²SCAN lattice in the plane, and 10 Å of amorphous HfO₂, of about 9.5 g/cm³, with 6 Å of amorphous SiO₂ between them on each side. The alloy is ordered, and its outermost plane on each face is all Si. The channel's two faces have 24 Si–O and 4 Si–H bonds, and 2 Si–Si between their own atoms. The film has just enough oxygen to close every shell. The learned potentials NEP89 and PET-MAD melted the film and cooled it over about 160 ps, with restraints that kept the faces' chosen bonds, the layers and a small dipole, and kept it from crystallising. It was chosen from several such quenches for a clean gap and a weak field in the channel, in r²SCAN, as HfO₂/SiO₂ on Si(001), whose elements were then changed. r²SCAN made and undid 12 defects in it, to let it settle, and relaxed its atoms and its period. A real interface has many local structures, and this is only one model.", "method": "Plane-wave PAW DFT in our DFT code, with waves that fade out about a cutoff of 510 eV and end at 561, the one k-point (¼, ¼, ¼) and 0.01 eV of Gaussian smearing. A model of springs sketched routes for this step, with its possible partners and the sides from which they meet. PET-MAD and another learned potential followed those, and proposed 4 routes. The meta-GGA r²SCAN took a single point at each one's top, and relaxed the ends of each, with all atoms free in a fixed lattice. It ran a climbing-image nudged elastic band of five inner images on 1 of them. The values in the screened hybrid HSE06 and the double range-separated hybrid HISS are single points on r²SCAN's structures. A charge's periodic images are removed by this study's own solution of Komsa and Pasquarello's model for layered dielectrics. A band edge is the bulk's in the same functional, lined up by the potential in its layer. Every functional's start, top and end were solved with a search for lower electronic states. This is one step at one site of one model, and another mechanism can be lower. The energies have no vibrations, tunnelling or temperature.", "known_errors": "Against 10 measured activation energies of H₂'s reaction with dangling bonds and of the H's loss, with zero-point terms, HSE06 was 0.35 eV off on average (16% of their size). That missed our marks, but beat predicting no change between like cases. The others' mean misses were: HISS 0.36 eV (17%), r²SCAN 0.39 eV (18%). At the Si and Ge of a channel, its barriers counted from H₂ in the gas were on average 0.33 eV too low (21%), and its energies to free an H atom 0.48 eV too high (18%). Some of the measured barriers count from H₂ dissolved in the oxide, which could move that first error by 0.1 eV (6%) either way. Those are all in Si, SiGe, SiC or SiO₂, and no other material's, passivant's or step's energy was checked. This stack's HSE06 barrier for holes from amorphous HfO₂ into amorphous SiO₂, as a mean over its interfaces, is 0.54 eV (53%) under the median of 2 laboratories' measurements. In 162 cases drawn at random, a wider search from another seed found a top over 0.1 eV lower in r²SCAN for 11, by up to 1.05 eV (65% of its barrier). In 124 cases, VASP's r²SCAN barrier on the same structures differed by 0.01 eV on average (0.9%).", "notes": ["The hybrids' values are single points on r²SCAN's path.", "In HSE06, HISS and r²SCAN throughout the step a carrier stays in the stack's own bands, or on atoms further from the site, so the reacting atoms have another charge than the cell's, and the energies have no correction."], "conventions": "The reaction energy is the end's less the start's. Each is this route's own local minimum, with the reactants or the products side by side, and their lowest form can lie well under it. Atoms keep their numbers in the clean stack, but for added ones and the site's own H, which follow those, and z runs across the layers. Each near atom is given in one periodic image, so a bond may cross the cell's edge. An IAO charge is an atom's charge in our DFT code's intrinsic atomic orbitals. This thin cell's gap is wider than the bulk's, so it can hold a carrier on atoms that it would leave in a thick layer.", "bonds_in_r²SCAN": {"broken": ["Si5–Si6"], "formed": ["Si5–H290"]}, "barrier_eV": {"HSE06": 1.56, "HISS": 1.73, "r²SCAN": 1.48}, "reverse_barrier_eV": {"HSE06": 0.24, "HISS": 0.29, "r²SCAN": 0.23}, "reaction_energy_eV": {"HSE06": 1.32, "HISS": 1.45, "r²SCAN": 1.25}, "agreement_of_the_functionals": {"spread_of_the_barrier": "0.25 eV, or 16% of HSE06's barrier", "all_give_the_reaction_energy_one_sign": true}, "paths": {"r²SCAN": {"distance_along_it_angstrom": [0.0, 0.44, 0.96, 1.4, 1.9, 2.4, 2.82], "uncorrected_energy_eV": [0.0, 0.07, 0.38, 1.02, 1.48, 1.31, 1.25], "lengths_angstrom": {"Si5–Si6": [2.42, 2.39, 2.37, 2.56, 2.92, 3.19, 3.3], "Si5–H290": [3.36, 3.12, 2.68, 2.28, 1.97, 1.7, 1.63]}}}, "hydrogen's_vibrations_in_r²SCAN": {"moving_atoms_with_all_others_held": ["H290"], "harmonic_modes_per_cm": {"start": [580, 615, 2259], "top": ["380i", 576, 1984], "end": [583, 696, 1645]}, "zero_point_energy_to_add_eV": {"barrier": {"H": -0.055, "D": -0.039}, "reverse_barrier": {"H": -0.023, "D": -0.016}, "reaction_energy": {"H": -0.033, "D": -0.023}}}, "rates": {"about": "Estimates as (kT/h) exp(−barrier/kT), with any zero-point term above, and with no entropy or tunnelling. They are for atoms that already lie as at that end, so the supply of a reactant isn't in them. A barrier under 0.15 eV has none, nor has a path with no top between its ends, or an end that is held or that lies over a dip. The isotope ratio is from the harmonic partition functions of the modes above. An error of 0.1 eV is a factor of 18 at 125 °C, and of 6 at 400 °C.", "forward at 125 °C": {"log10_per_second": {"HSE06": -6.1, "HISS": -8.3, "r²SCAN": -5.1}, "spread_in_decades": 3.2, "rate_over_that_with_D_for_every_moving_H": 1.8}, "forward at 400 °C": {"log10_per_second": {"HSE06": 1.9, "HISS": 0.6, "r²SCAN": 2.5}, "spread_in_decades": 1.9, "rate_over_that_with_D_for_every_moving_H": 1.6}, "reverse at 125 °C": {"log10_per_second": {"HSE06": 10.2, "HISS": 9.5, "r²SCAN": 10.3}, "spread_in_decades": 0.8, "rate_over_that_with_D_for_every_moving_H": 1.3}, "reverse at 400 °C": {"log10_per_second": {"HSE06": 11.5, "HISS": 11.1, "r²SCAN": 11.6}, "spread_in_decades": 0.5, "rate_over_that_with_D_for_every_moving_H": 1.4}}, "electrons_in_HSE06": {"gap of Si₀.₇₅Ge₀.₂₅, eV": 0.91, "start": {"iao_charges": {"H290": -0.07, "Si6": 0.13, "Si5": 0.6}, "hirshfeld_spins": {"Ge17": 0.02, "Si27": 0.02, "Ge23": 0.02, "Si29": 0.02}}, "top": {"iao_charges": {"H290": -0.06, "Si6": 0.01, "Si5": 0.68}, "hirshfeld_spins": {"Ge17": 0.02, "Si27": 0.02, "Ge23": 0.02, "Si29": 0.02}}, "end": {"iao_charges": {"H290": -0.14, "Si6": 0.06, "Si5": 0.79}, "hirshfeld_spins": {"Si1": 0.02, "Si6": 0.02, "Ge9": 0.02, "Si7": 0.02}}}, "ends_in_r²SCAN": {"start": [{"atom": "H290", "bonds_angstrom": {"Si6": 1.473}}, {"atom": "Si6", "bonds_angstrom": {"H290": 1.473, "Ge16": 2.362, "Ge9": 2.367, "Si5": 2.416}, "bond_angles_degrees": [104.1, 105.4, 108.7, 108.9, 111.1, 117.6]}, {"atom": "Si5", "bonds_angstrom": {"O115": 1.637, "Si14": 2.329, "Si13": 2.357, "Si6": 2.416}, "bond_angles_degrees": [102.8, 104.4, 104.7, 111.8, 114.0, 119.3]}], "end": [{"atom": "H290", "bonds_angstrom": {"Si5": 1.633, "Si6": 1.7}, "bond_angles_degrees": [162.7]}, {"atom": "Si6", "bonds_angstrom": {"H290": 1.7, "Ge16": 2.398, "Ge9": 2.405}, "bond_angles_degrees": [93.7, 94.6, 97.0]}, {"atom": "Si5", "bonds_angstrom": {"O115": 1.62, "H290": 1.633, "Si14": 2.308, "Si13": 2.339}, "bond_angles_degrees": [101.8, 102.8, 106.8, 108.3, 115.9, 119.1]}]}, "near_atoms_in_r²SCAN_angstrom": {"start": {"H290": [1.02, 1.01, -0.27], "Si6": [0.5, 0.55, 1.03], "Si5": [-1.14, -1.22, 1.03], "O161": [-0.92, -0.15, -2.18], "O115": [-1.6, -1.89, -0.4], "Si131": [0.26, 0.78, -2.74], "O276": [1.79, 0.23, -2.39], "Si185": [-1.91, -1.42, -1.91], "O213": [-0.08, 2.26, -2.19], "Ge9": [2.31, -0.26, 2.33], "Ge16": [-0.34, 2.36, 2.29], "O111": [3.03, -1.37, -0.56], "Si13": [-2.96, -0.24, 2.16], "Si14": [-0.13, -2.97, 2.19], "Si243": [3.13, -0.69, -2.03], "O117": [-1.84, 3.33, -0.5], "Si257": [-1.23, 3.41, -2.01], "Si1": [3.84, -1.27, 0.88], "O152": [-3.52, -1.08, -1.94], "Si21": [-1.73, 1.07, 3.69], "Si22": [1.12, -1.73, 3.73], "Si7": [-1.44, 3.96, 0.95], "O180": [2.11, 4.32, -1.71], "O113": [4.03, 3.21, -0.55], "Ge23": [-1.62, -4.29, 3.52]}, "top, those over 0.1 Å from the start": {"H290": [0.0, 0.0, 0.0], "Si6": [0.86, 0.91, 0.87]}, "end, those over 0.1 Å from the start": {"H290": [-0.24, -0.2, 0.62], "Si6": [0.94, 1.01, 0.69], "Si5": [-1.29, -1.38, 1.04], "O115": [-1.69, -1.99, -0.41]}}, "other_routes_in_r²SCAN": ["Its end relaxed to the start's bonds, or most of the way.", "Its end relaxed to the start's bonds, or most of the way."], "run_times": ["r²SCAN relaxation in our DFT code (289 atoms): 197 s on 16 vCPUs (AMD EPYC).", "r²SCAN single point with a search for lower states in our DFT code, 4 runs (289 atoms): 242 to 1,350 s each on 32 vCPUs (AMD EPYC, Intel Xeon).", "sketches of the reaction's routes from a model of springs: 3 s on 2 vCPUs (AMD EPYC).", "searches for saddles and their ends with a learned potential, and not DFT (289 atoms): 6 s on one shared H100.", "r²SCAN single point in our DFT code, 4 runs (289 atoms): 87 to 280 s each on 32 vCPUs (AMD EPYC, Intel Xeon).", "r²SCAN relaxation of a reaction's end in our DFT code, 8 runs (289 atoms): 186 to 564 s each on 32 vCPUs (AMD EPYC, Intel Xeon).", "search of the reaction's routes with the learned potential PET-MAD (289 atoms): 593 s on 16 vCPUs (AMD EPYC).", "r²SCAN elastic band in our DFT code (289 atoms): 1,312 s on 32 vCPUs (AMD EPYC).", "HSE06 single point with a search for lower states in our DFT code, 4 runs (289 atoms): 86 to 97 s each on one H100.", "HISS single point with a search for lower states in our DFT code, 4 runs (289 atoms): 99 to 115 s each on one H100.", "r²SCAN displacements of hydrogen in our DFT code, 3 runs (289 atoms): 387 to 1,119 s each on 32 vCPUs (AMD EPYC, Intel Xeon)."]}